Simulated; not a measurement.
{"formula": "Ag2SbTe", "space_group": "Amm2", "property": "orbital make-up of the electronic states", "method": {"name": "r²SCAN, with Löwdin's projections of the states", "program": "our DFT code", "known_error": "In our tests on 61 crystals, our DFT code and VASP agreed within 0.05 eV on a centre and 1 point on a share nine times in ten, but another choice of orbitals often changes a share by 10 to 60% of itself, and typically moves a centre by 0.1 eV, or by 0.3 for an early metal's d and 0.7 for a metal's p."}, "notes": ["Our DFT code projects the states on free atoms' orbitals, made orthogonal by Löwdin's method, and our own script averages over energy, so counts and shares are approximate.", "A shell's centre is the mean energy of the middle 80% of its filled states, over all its element's atoms, and its marks are the means around their 10% and 90% points. Its count includes its share of the bonds, so a formally empty shell has one too.", "Energies are from the Fermi level, and states are counted down to −12 eV, or −17 for Sb 5s, Sb 5p, Te 5s and Te 5p. A shell may have gaps between its marks, so its centre is a mean and needn't be a level. Weight in a distant band can pull a mark far out, and the centre too.", "Densities of states are of both spins, and are converged to about 5%, except beside narrow peaks and in dips. Those at the Fermi level are averaged over about 0.1 eV, so beside a steep edge they take in its tail.", "The rest of the states lies in shells that aren't named, such as most elements' outer s, or in no orbital, as between the atoms. Most metals' empty p shells aren't projected on, so their neighbours' counts and shares take in part of that weight.", "These states are calculated without spin–orbit coupling, which would split Sb 5p and Te 5p."], "structure": {"cell": {"a": 4.271, "b": 3.066, "c": 14.644}, "sites": [["Ag", "2a", 0, 0, 0], ["Ag", "2b", 0.5, 0, 0.4013], ["Sb", "2a", 0, 0, 0.8018], ["Te", "2b", 0.5, 0, 0.6109]], "relaxed_in": "r²SCAN", "starting_structure": "a calculated one from the Alexandria database"}, "values": {"filled_shells": {"Ag 4d": {"electrons_per_atom": 9.8, "centre_eV": -4.77, "lower_mark_eV": -5.8, "upper_mark_eV": -3.6}, "Sb 5s": {"electrons_per_atom": 1.8, "centre_eV": -9.06, "lower_mark_eV": -11.0, "upper_mark_eV": -3.1}, "Sb 5p": {"electrons_per_atom": 3.4, "centre_eV": -3.0, "lower_mark_eV": -6.8, "upper_mark_eV": -0.6}, "Te 5s": {"electrons_per_atom": 1.9, "centre_eV": -11.51, "lower_mark_eV": -12.9, "upper_mark_eV": -6.2}, "Te 5p": {"electrons_per_atom": 4.4, "centre_eV": -3.18, "lower_mark_eV": -6.2, "upper_mark_eV": -0.7}}, "states_at_the_fermi_level_per_eV_per_atom": 0.34, "mean_states_per_eV_per_atom_in_ranges_from_the_fermi_level": {"−1.5 to 0 eV": 0.45, "−0.3 to 0 eV": 0.35, "0 to 0.3 eV": 0.33, "0 to 1.5 eV": 0.28}, "shares_at_the_fermi_level_percent": {"Te 5p": 40, "Sb 5p": 36, "Ag 4d": 9, "Sb 5s": 3, "Te 5s": 2, "the rest": 11}, "states_at_the_fermi_level_per_eV_per_atom_of_its_element": {"Ag 4d": 0.06, "Sb 5s": 0.039, "Sb 5p": 0.49, "Te 5s": 0.021, "Te 5p": 0.55}}, "ground_state": {"method": "r²SCAN", "program": "our DFT code", "energy_above_hull_meV_per_atom": 139, "magnetic_order": "none"}, "notes_on_the_results": {"notes": ["Within 1.5 eV of the Fermi level the density of states, per eV and atom and averaged over about 0.1 eV, is highest (0.60) at −1.30 eV. Within 1.5 eV of the Fermi level it is lowest (0.23) at +0.80 eV."]}, "run_times": {"this_property": ["Our DFT code, r²SCAN single point with density of states (4 atoms, 1,152 k-points, 7,260-point k-mesh for the density of states): 29 s on 16 vCPUs (AMD EPYC)."]}}